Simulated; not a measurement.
{"formula": "SrNi4SbAs2", "space_group": "P4/mmm", "property": "Bader charges", "method": {"name": "r²SCAN, with Bader's analysis of the density", "program": "our DFT code", "known_error": "In our tests on over 100 crystals, our DFT code's and VASP's mean charges of an element differed by 0.01 e in the median, and by about 0.3 e at most, in perchlorates, where our DFT code's match a calculation with all the electrons."}, "notes": ["A Bader charge is not an oxidation state: in a salt it's usually smaller, and in an alloy it also counts how the atoms share the space.", "Our own script averages the atoms' charges, and gives any maximum of the density on a bond between two like atoms of a non-metal or metalloid to those atoms.", "Electrons between the atoms, as in an electride, count as an atom's unless the density has a maximum there.", "The values leave out spin–orbit coupling."], "values": {"mean_charges_e": {"Sr": 1.44, "Ni": -0.02, "Sb": 0.17, "As": -0.76}, "mean_basin_volumes_Å3": {"Sr": 18.9, "Ni": 13.7, "Sb": 20.4, "As": 23.6}}, "structure": {"cell": {"a": 3.95, "c": 9.06}, "sites": [["Sr", "1a", 0, 0, 0], ["Ni", "4i", 0, 0.5, 0.3243], ["Sb", "1b", 0, 0, 0.5], ["As", "2h", 0.5, 0.5, 0.1929]], "relaxed_in": "r²SCAN", "starting_structure": "a calculated one from the Alexandria database"}, "ground_state": {"method": "r²SCAN", "program": "our DFT code", "energy_above_hull_meV_per_atom": 100, "magnetic_order": "none"}, "run_times": {"this_property": ["Our DFT code, r²SCAN single point with Bader charges (8 atoms, 648 k-points): 45 s on 4 vCPUs (Intel Xeon)."]}}